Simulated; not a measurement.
{"formula": "AgRh4Te8", "space_group": "F-43m", "property": "orbital make-up of the electronic states", "method": {"name": "r²SCAN+rVV10, with Löwdin's projections of the states", "program": "our DFT code", "known_error": "In our tests on 61 crystals, our DFT code and VASP agreed within 0.05 eV on a centre and 1 point on a share nine times in ten, but another choice of orbitals often changes a share by 10 to 60% of itself, and typically moves a centre by 0.1 eV, or by 0.3 for an early metal's d and 0.7 for a metal's p."}, "notes": ["Our DFT code projects the states on free atoms' orbitals, made orthogonal by Löwdin's method, and our own script averages over energy, so counts and shares are approximate.", "A shell's centre is the mean energy of the middle 80% of its filled states, over all its element's atoms, and its marks are the means around their 10% and 90% points. Its count includes its share of the bonds, so a formally empty shell has one too.", "Energies are from the Fermi level, and states are counted down to −12 eV, or −17 for Te 5s and Te 5p. A shell may have gaps between its marks, so its centre is a mean and needn't be a level. Weight in a distant band can pull a mark far out, and the centre too.", "Densities of states are of both spins, and are converged to about 5%, except beside narrow peaks and in dips. Those at the Fermi level are averaged over about 0.1 eV, so beside a steep edge they take in its tail.", "The rest of the states lies in shells that aren't named, such as most elements' outer s, or in no orbital, as between the atoms. Most metals' empty p shells aren't projected on, so their neighbours' counts and shares take in part of that weight.", "These states are calculated without spin–orbit coupling, which would split Te 5p."], "structure": {"cell": {"a": 11.097}, "sites": [["Ag", "4a", 0, 0, 0], ["Rh", "16e", 0.3769, 0.3769, 0.3769], ["Te", "16e", 0.1392, 0.1392, 0.1392], ["Te", "16e", 0.6146, 0.6146, 0.6146]], "relaxed_in": "r²SCAN+rVV10", "starting_structure": "a calculated one from the Alexandria database"}, "values": {"filled_shells": {"Ag 4d": {"electrons_per_atom": 9.8, "centre_eV": -4.94, "lower_mark_eV": -5.8, "upper_mark_eV": -3.3}, "Rh 4d": {"electrons_per_atom": 8.3, "centre_eV": -2.72, "lower_mark_eV": -4.8, "upper_mark_eV": -1.1}, "Te 5s": {"electrons_per_atom": 1.8, "centre_eV": -11.56, "lower_mark_eV": -12.6, "upper_mark_eV": -7.9}, "Te 5p": {"electrons_per_atom": 4.1, "centre_eV": -3.23, "lower_mark_eV": -5.5, "upper_mark_eV": -0.8}}, "states_at_the_fermi_level_per_eV_per_atom": 0.57, "mean_states_per_eV_per_atom_in_ranges_from_the_fermi_level": {"−1.5 to 0 eV": 0.83, "−0.3 to 0 eV": 0.33, "0 to 0.3 eV": 0.48, "0 to 1.5 eV": 0.34}, "shares_at_the_fermi_level_percent": {"Te 5p": 71, "Rh 4d": 23, "Ag 4d": 2, "Te 5s": 1, "the rest": 3}, "states_at_the_fermi_level_per_eV_per_atom_of_its_element": {"Ag 4d": 0.15, "Rh 4d": 0.43, "Te 5s": 0.006, "Te 5p": 0.66}}, "ground_state": {"method": "r²SCAN+rVV10", "program": "our DFT code", "energy_above_hull_meV_per_atom": 71, "magnetic_order": "none"}, "notes_on_the_results": {"notes": ["Within 1.5 eV of the Fermi level the density of states, per eV and atom and averaged over about 0.1 eV, is highest (1.53) at −1.35 eV. It stays above half of that from −1.98 to −0.78 eV, which reaches beyond those 1.5 eV. Within 1.5 eV of the Fermi level it is lowest (0.036) at +0.70 eV."]}, "run_times": {"this_property": ["Our DFT code, r²SCAN+rVV10 single point with density of states (13 atoms, 6×6×6 k-mesh, 10×10×10 k-mesh for the density of states): 53 s on 16 vCPUs (Intel Xeon)."]}}